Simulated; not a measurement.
{"formula": "BaCa2Ag2Sn2", "space_group": "R-3m", "property": "Bader charges", "method": {"name": "r²SCAN, with Bader's analysis of the density", "program": "our DFT code", "known_error": "In our tests on over 100 crystals, our DFT code's and VASP's mean charges of an element differed by 0.01 e in the median, and by about 0.3 e at most, in perchlorates, where our DFT code's match a calculation with all the electrons."}, "notes": ["A Bader charge is not an oxidation state: in a salt it's usually smaller, and in an alloy it also counts how the atoms share the space.", "Our own script averages the atoms' charges, and gives any maximum of the density on a bond between two like atoms of a non-metal or metalloid to those atoms.", "Electrons between the atoms, as in an electride, count as an atom's unless the density has a maximum there.", "The values leave out spin–orbit coupling."], "caution": "The crystal's structure or ground state is in some doubt; see the notes after the results.", "structure": {"cell": {"a": 4.972, "c": 29.442}, "sites": [["Ba", "3a", 0, 0, 0], ["Ca", "6c", 0, 0, 0.1299], ["Ag", "6c", 0, 0, 0.4156], ["Sn", "6c", 0, 0, 0.2486]], "relaxed_in": "r²SCAN", "starting_structure": "a calculated one from the Alexandria database"}, "values": {"mean_charges_e": {"Ba": 1.32, "Ca": 1.32, "Ag": -0.67, "Sn": -1.32}, "mean_basin_volumes_Å3": {"Ba": 30.8, "Ca": 16.2, "Ag": 30.8, "Sn": 42.7}}, "ground_state": {"method": "r²SCAN", "program": "our DFT code", "energy_above_hull_meV_per_atom": 8, "magnetic_order": "none"}, "notes_on_the_results": {"notes": ["The remaining notes are on the crystal's structure and ground state.", "The ground state's bands, in r²SCAN, touch or overlap only slightly, and that functional can close a real gap."]}, "run_times": {"this_property": ["Our DFT code, r²SCAN single point with Bader charges (7 atoms, 400 k-points): 15 s on 4 vCPUs (AMD EPYC)."]}}